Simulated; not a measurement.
{"formula": "CuAu6", "space_group": "R-3m", "property": "orbital make-up of the electronic states", "method": {"name": "r²SCAN, with Löwdin's projections of the states", "program": "our DFT code", "known_error": "In our tests on 61 crystals, our DFT code and VASP agreed within 0.05 eV on a centre and 1 point on a share nine times in ten, but another choice of orbitals often changes a share by 10 to 60% of itself, and typically moves a centre by 0.1 eV, or by 0.3 for an early metal's d and 0.7 for a metal's p."}, "notes": ["Our DFT code projects the states on free atoms' orbitals, made orthogonal by Löwdin's method, and our own script averages over energy, so counts and shares are approximate.", "A shell's centre is the mean energy of the middle 80% of its filled states, over all its element's atoms, and its marks are the means around their 10% and 90% points. Its count includes its share of the bonds, so a formally empty shell has one too.", "Energies are from the Fermi level, and states are counted down to −12 eV. A shell may have gaps between its marks, so its centre is a mean and needn't be a level. Weight in a distant band can pull a mark far out, and the centre too.", "Densities of states are of both spins, and are converged to about 5%, except beside narrow peaks and in dips. Those at the Fermi level are averaged over about 0.1 eV, so beside a steep edge they take in its tail.", "These states are calculated without spin–orbit coupling, which would split Au 5d."], "caution": "Some of these results are doubtful; see the notes after them.", "values": {"filled_shells": {"Cu 3d": {"electrons_per_atom": 9.8, "centre_eV": -2.28, "lower_mark_eV": -4.0, "upper_mark_eV": -1.7}, "Au 5d": {"electrons_per_atom": 9.8, "centre_eV": -4.37, "lower_mark_eV": -6.4, "upper_mark_eV": -2.4}}, "states_at_the_fermi_level_per_eV_per_atom": 0.27, "mean_states_per_eV_per_atom_in_ranges_from_the_fermi_level": {"−1.5 to 0 eV": 0.28, "−0.3 to 0 eV": 0.28, "0 to 0.3 eV": 0.28, "0 to 1.5 eV": 0.26}, "shares_at_the_fermi_level_percent": {"Au 5d": 26, "Cu 3d": 5, "the rest": 69}, "states_at_the_fermi_level_per_eV_per_atom_of_its_element": {"Cu 3d": 0.099, "Au 5d": 0.081}}, "structure": {"cell": {"a": 4.564, "c": 19.63}, "sites": [["Cu", "3a", 0, 0, 0], ["Au", "6c", 0, 0, 0.1391], ["Au", "6c", 0, 0, 0.2882], ["Au", "6c", 0, 0, 0.4279]], "relaxed_in": "r²SCAN", "starting_structure": "a calculated one from the Alexandria database"}, "ground_state": {"method": "r²SCAN", "program": "our DFT code", "energy_above_hull_meV_per_atom": 44, "magnetic_order": "none"}, "notes_on_the_results": {"notes": ["Within 1.5 eV of the Fermi level the density of states, per eV and atom and averaged over about 0.1 eV, is highest (0.46) at the lower end of that range. Within 1.5 eV of the Fermi level it is lowest (0.24) at −1.10 eV.", "The rest of the states lies in shells that aren't named, such as most elements' outer s, or in no orbital, as between the atoms. At the Fermi level it is so large that the named shells are a poor description. Most metals' empty p shells aren't projected on, so their neighbours' counts and shares take in part of that weight."]}, "run_times": {"this_property": ["Our DFT code, r²SCAN single point with density of states (7 atoms, 9×9×9 k-mesh, 17×17×17 k-mesh for the density of states): 22 s on 16 vCPUs (AMD EPYC)."]}}